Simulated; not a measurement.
{"formula": "Ga2TiO5", "space_group": "C2/c", "property": "orbital make-up of the electronic states", "method": {"name": "r²SCAN, with Löwdin's projections of the states", "program": "our DFT code", "known_error": "In our tests on 61 crystals, our DFT code and VASP agreed within 0.05 eV on a centre and 1 point on a share nine times in ten, but another choice of orbitals often changes a share by 10 to 60% of itself, and typically moves a centre by 0.1 eV, or by 0.3 for an early metal's d and 0.7 for a metal's p."}, "notes": ["Our DFT code projects the states on free atoms' orbitals, made orthogonal by Löwdin's method, and our own script averages over energy, so counts and shares are approximate.", "A shell's centre is the mean energy of the middle 80% of its filled states, over all its element's atoms, and its marks are the means around their 10% and 90% points. Its count includes its share of the bonds, so a formally empty shell has one too.", "What a shell has below the lowest energy that is counted, as in the 2s bands of N, O and F, is left out, so its count can be short.", "Energies are from the valence-band top, and states are counted down to −12 eV, or −17 for Ga 4s. A shell may have gaps between its marks, so its centre is a mean and needn't be a level. Weight in a distant band can pull a mark far out, and the centre too.", "The shares of the highest filled and the lowest empty state are means over any states that are degenerate with them. Those within 0.3 eV can differ, since a flatter band nearby can outweigh that state.", "The rest of the states lies in shells that aren't named, such as most elements' outer s, or in no orbital, as between the atoms. Most metals' empty p shells aren't projected on, so their neighbours' counts and shares take in part of that weight.", "The remaining notes are on the crystal's structure and ground state.", "The gap in r²SCAN is typically 20 to 30% too narrow, by our tests."], "caution": "The crystal's structure or ground state is in some doubt; see the notes after the results.", "structure": {"cell": {"a": 9.965, "b": 4.98, "c": 6.964, "beta": 110.38}, "sites": [["Ga", "8f", 0.1367, 0.4977, 0.2265], ["Ti", "4a", 0, 0, 0], ["O", "4e", 0, 0.8021, 0.25], ["O", "8f", 0.0855, 0.3348, 0.4497], ["O", "8f", 0.185, 0.1546, 0.1494]], "relaxed_in": "r²SCAN", "starting_structure": "a calculated one from the Alexandria database"}, "values": {"filled_shells": {"Ga 4s": {"electrons_per_atom": 0.5, "centre_eV": -5.74, "lower_mark_eV": -6.6, "upper_mark_eV": -3.4}, "Ga 4p": {"electrons_per_atom": 0.7, "centre_eV": -3.62, "lower_mark_eV": -5.2, "upper_mark_eV": -1.7}, "Ti 3d": {"electrons_per_atom": 1.9, "centre_eV": -3.2, "lower_mark_eV": -5.4, "upper_mark_eV": -1.1}, "O 2p": {"electrons_per_atom": 4.9, "centre_eV": -2.33, "lower_mark_eV": -5.2, "upper_mark_eV": -0.5}}, "shares_within_0.3_eV_of_the_valence_band_top_percent": {"O 2p": 96, "Ti 3d": 2, "the rest": 2}, "shares_within_0.3_eV_of_the_conduction_band_bottom_percent": {"Ti 3d": 85, "Ga 4s": 7, "O 2p": 6, "Ga 4p": 1, "the rest": 1}, "shares_of_the_highest_filled_state_percent": {"O 2p": 99, "the rest": 1}, "shares_of_the_lowest_empty_state_percent": {"Ti 3d": 86, "Ga 4s": 8, "O 2p": 4, "Ga 4p": 1, "the rest": 1}}, "ground_state": {"method": "r²SCAN", "program": "our DFT code", "energy_above_hull_meV_per_atom": 64, "magnetic_order": "none"}, "notes_on_the_results": {"notes": ["The remaining notes are on the crystal's structure and ground state.", "Another structure of this formula, one from the Materials Project in space group P2_1, lies 24 meV per atom below the crystal."]}, "run_times": {"this_property": ["Our DFT code, r²SCAN single point with density of states (16 atoms, 144 k-points, 1,521-point k-mesh for the density of states): 28 s on 16 vCPUs (AMD EPYC)."]}}